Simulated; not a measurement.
{"formula": "SrPd2SnSi", "space_group": "P4/nmm", "property": "relaxed structure and formation energy", "method": {"name": "r²SCAN", "program": "dft", "known_error": "On alloys and other crystals with few anions or none in our tests, it missed measured formation enthalpies by 0.05 eV per atom and volumes by 1.5% on average. Its competing phases and elements may have used any of our builds. Put on one zero, their energies agreed within 0.13 meV per atom in nine of ten, but about one magnetic run in fifty ended in another state."}, "notes": ["A learned potential took the relaxation's first steps, and DFT finished it. No distortion of lower symmetry was looked for, except any that an order of spins or orbitals brings, so the crystal may be unstable against one.", "The values with spin–orbit coupling rest on a further run, with no atom moved. All the others leave it out.", "The hull is built from a list of measured and predicted phases of these elements, in the same method. Most of those were relaxed by a learned potential and then loosely by DFT, which in a few left the potential's cell as it was.", "In our tests the cohesive energies of 22 transition metals missed by 0.4 eV per atom on average, and a compound carries its elements' errors in proportion.", "The states at the Fermi level are averaged over about 0.1 eV.", "A label such as Pd1 counts that element's sites, in the structure's order.", "Our list of phases has no other structure of this formula, so none was compared.", "r²SCAN puts grey tin, the reference for Sn, about 0.1 eV per atom too far below white tin, the metal (against the real difference in Mehl et al., arXiv:2010.07168). So a metal's formation energy can be about 0.1 eV too high for each Sn atom, as our fit to measured intermetallics also finds, with a wide scatter. That changes its energy above the hull only where elemental Sn is a competing phase."], "values": {"formation_energy_eV_per_atom": -0.761, "energy_above_hull_meV_per_atom": 0, "cohesive_energy_eV_per_atom": 4.35, "band_gap_eV": 0.0, "states_at_fermi_level_per_eV_per_atom": 0.47, "unenhanced_sommerfeld_coefficient_mJ_per_K2_per_mol_of_atoms": 1.1, "density_g_per_cm3": 7.2, "volume_Å3_per_atom": 20.64, "magnetic_order": "none", "formation_energy_with_spin_orbit_eV_per_atom": -0.758, "band_gap_with_spin_orbit_eV": 0.0, "states_at_fermi_level_with_spin_orbit_per_eV_per_atom": 0.47, "dimensions_of_bonding": 3, "is_polar": false, "nearest_neighbours_Å": {"Pd–Si": 2.42, "Pd–Sn": 2.8, "Sr–Pd": 3.31}, "neighbours": {"Sr": "8 Pd (4 at 3.31 and 4 at 3.32 Å), 4 Si at 3.42 Å and 4 Sn at 3.55 Å [1 more Si at 3.59 Å]", "Pd1": "4 Si at 2.49 Å, 4 Pd at 3.14 Å and 4 Sr at 3.32 Å", "Pd2": "1 Si at 2.42 Å, 4 Sn at 2.80 Å and 4 Sr at 3.31 Å", "Sn": "4 Pd at 2.80 Å, 4 Sn at 3.14 Å and 4 Sr at 3.55 Å [distorted cuboctahedron]", "Si": "5 Pd (1 at 2.42 and 4 at 2.49 Å) and 4 Sr at 3.42 Å [1 more Sr at 3.59 Å]"}, "shortest_distances_of_other_pairs_Å": {"Si–Si": 3.86}, "lowest_mixture_of_other_formulas": [{"formula": "Sr2Pd5Si4", "space_group": "Cmce", "share_of_atoms": 0.55, "formation_energy_eV_per_atom": -0.78, "structure_is_by_analogy": true}, {"formula": "SrPd2Sn2", "space_group": "P2_1/m", "share_of_atoms": 0.25, "formation_energy_eV_per_atom": -0.747, "structure_is_from": "OQMD"}, {"formula": "SrPdSn2", "space_group": "Cmcm", "share_of_atoms": 0.2, "formation_energy_eV_per_atom": -0.716, "structure_is_by_analogy": true}], "energy_above_that_mixture_meV_per_atom": -2}, "structure": {"origin_choice": 2, "cell": {"a": 4.439, "c": 10.477}, "sites": [["Sr", "2c", 0.25, 0.25, 0.2358], ["Pd", "2a", 0.75, 0.25, 0], ["Pd", "2c", 0.25, 0.25, 0.6624], ["Sn", "2b", 0.75, 0.25, 0.5], ["Si", "2c", 0.25, 0.25, 0.893]], "relaxed_in": "r²SCAN", "before_relaxation": {"source": "a guess, made by putting other elements into another crystal's structure, and relaxing or resizing it with learned potentials", "space_group": "P4/nmm", "origin_choice": 2, "cell": {"a": 4.47, "c": 10.347}, "sites": [["Sr", "2c", 0.25, 0.25, 0.2341], ["Pd", "2a", 0.75, 0.25, 0], ["Pd", "2c", 0.25, 0.25, 0.6589], ["Sn", "2b", 0.75, 0.25, 0.5], ["Si", "2c", 0.25, 0.25, 0.892]]}}, "notes_on_the_results": {"notes": ["The formation energy is relative to fcc Sr (ferromagnetic in r²SCAN, unlike the real metal; the moments lower that metal by about 8 meV per Sr atom), fcc Pd (ferromagnetic in r²SCAN, unlike the real metal; the moments lower that metal by about 10 meV per Pd atom), grey Sn and diamond Si.", "The relaxed crystal is itself among the listed phases, one built by analogy with a form of SrPt₂SnSi.", "No lower state came from starting with parallel or opposed spins."]}, "run_times": {"relaxation_and_ground_state": ["The learned potential PET-MAD, first guess at the structure, which DFT may not use (10 atoms): 11 s on 4 vCPUs (AMD EPYC).", "r²SCAN single point, 10 runs (10 atoms): from 9 s (196 k-points, light settings) to 43 s (192 k-points, spin-polarised, light settings) on 4 vCPUs (AMD EPYC), summing to 3.0 min.", "r²SCAN single point, 3 runs (20 atoms, spin-polarised, light settings): from 12 s (98 k-points) to 27 s (128 k-points) on 16 vCPUs (AMD EPYC), summing to 54 s.", "r²SCAN relaxation (10 atoms, 196 k-points, 5 steps): 11 s on 16 vCPUs (AMD EPYC).", "r²SCAN single point with band energies (10 atoms, 256 k-points, bands at 121 k-points): 12 s on 16 vCPUs (AMD EPYC).", "r²SCAN single point with density of states (10 atoms, 147 k-points, 1,176-point k-mesh for the density of states): 7 s on 16 vCPUs (AMD EPYC).", "r²SCAN+SOC single point with density of states (10 atoms, 147 k-points, 1,176-point k-mesh for the density of states): 27 s on 16 vCPUs (AMD EPYC).", "Together these used 42 vCPU-minutes."]}}